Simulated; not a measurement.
{"formula": "Pt8In2P", "space_group": "P4/mmm", "property": "plasma frequency and Fermi velocity", "method": {"name": "r²SCAN", "program": "The DFT code and BoltzTraP2 26.3.1", "known_error": "In our tests on 28 metals, its plasma frequencies missed the measured ones by 13% in the median and were mostly too high, most of all in the magnets Fe and FeSn, at 1.7 and 2.6 times the measured."}, "notes": ["BoltzTraP2 interpolated the bands from 767 irreducible k-points. The sums over the Fermi surface are at 300 K, without spin–orbit coupling. The plasma frequency is Drude's, unscreened. All electrons are taken to have one mean free path λ, which isn't calculated. Correlations that make electrons heavier are left out."], "structure": {"cell": {"a": 3.97, "c": 11.106}, "sites": [["Pt", "2e", 0, 0.5, 0.5], ["Pt", "2g", 0, 0, 0.3169], ["Pt", "4i", 0, 0.5, 0.1281], ["In", "2h", 0.5, 0.5, 0.316], ["P", "1a", 0, 0, 0]], "relaxed_in": "r²SCAN", "starting_structure": "a calculated one, made by putting other elements into a structure from the Materials Project or the Crystallography Open Database and relaxing it with the learned potential PET-OMat"}, "values": {"plasma_frequency_eV": 3.08, "rms_fermi_velocity_1e5_m_per_s": 3.57, "resistivity_times_mean_free_path_1e-16_ohm_m2": 22.2, "lowest_plasma_frequency_eV": 2.43, "highest_plasma_frequency_eV": 3.36, "resistivity_times_mean_free_path_along_best_axis_1e-16_ohm_m2": 19.3, "resistivity_times_mean_free_path_along_worst_axis_1e-16_ohm_m2": 31.8}, "ground_state": {"method": "r²SCAN", "program": "dft", "energy_above_hull_meV_per_atom": 0, "magnetic_order": "none"}, "notes_on_the_results": {"notes": ["The plasma frequency is 3.36 eV in the ab plane and 2.43 along c, with a root mean square of 3.08. On their own k-mesh, these sums have 0.45 states per eV and atom at the Fermi level.", "The resistivity times λ is 19.3 × 10⁻¹⁶ Ω m² in the ab plane and 31.8 along c, with a harmonic mean of 22.2."]}, "run_times": {"this_property": ["r²SCAN single point with band energies (11 atoms, 256 k-points, bands at 56 k-points): 20 s on 4 vCPUs (AMD EPYC).", "r²SCAN single point with band energies, 6 runs (11 atoms, 256 k-points): from 9 s (bands at 126 k-points) to 26 s (bands at 767 k-points) on 16 vCPUs (AMD EPYC), summing to 1.8 min.", "BoltzTraP2, band interpolation and Boltzmann transport, 4 runs (11 atoms, 8 bands): from 3 s (56 irreducible k-points) to 7 s (767 irreducible k-points) on 4 vCPUs (AMD EPYC), summing to 17 s.", "Together these used 31 vCPU-minutes."]}}